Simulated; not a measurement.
{"formula": "NiZn6", "space_group": "Cmcm", "property": "optical response and colour of a metal", "method": {"name": "r²SCAN", "program": "dft", "known_error": "In our tests on 21 metals, its reflectance near 633 nm missed the measured one by 4 percentage points in the median, but by 19 to 28 in copper, TiN and AuAl₂, and in an earlier test by 38 in VN."}, "notes": ["The spectrum is that of independent particles, without local fields or spin–orbit coupling. The free electrons' damping isn't calculated, but taken as 0.1 eV. The transitions between bands are smeared by 0.1 eV, and their lifetimes, which would smooth peaks and dips, are left out.", "A reflectance is a flat surface's at normal incidence, and the colour is that of its mirror reflection in daylight. They and ε are means over polarisations. The film is free-standing and has that mean ε, and the sunlight is AM1.5G. The sphere is far smaller than the wavelength, and a value for a range is a mean over photon energy. The dip is the lowest clear local minimum from 390 to 750 nm, and its place is only rough.", "The lowest plasmon is taken as the first energy at which ε₁ rises through zero with an ε₂ under 2, or under 5 if that zero is sharp. The strongest peak of energy loss can lie far higher. Over 8 eV ε₁ often grazes zero, so the plasmon can be many eV wide, and another zero could have counted. Its energy hasn't been tested against measurement."], "structure": {"cell": {"a": 7.246, "b": 6.399, "c": 8.366}, "sites": [["Ni", "4c", 0, 0.0327, 0.25], ["Zn", "8e", 0.1801, 0, 0], ["Zn", "8f", 0, 0.3453, 0.087], ["Zn", "8g", 0.1877, 0.7107, 0.25]], "relaxed_in": "r²SCAN", "starting_structure": "a calculated one from the Alexandria database"}, "values": {"unscreened_plasma_energy_of_free_electrons_eV": 5.83, "least_unscreened_plasma_energy_over_polarisations_eV": 4.45, "polarisation_of_plasmon_and_onset": "along a", "lowest_plasmon_eV": 12.87, "interband_onset_eV": null, "reflectance_percent": {"450 nm": 64, "550 nm": 62, "633 nm": 63, "650 nm": 64}, "permittivity_at_633_nm": {"ε1": -6.7, "ε2": 25}, "dip_in_reflectance": {"wavelength_nm": 580, "reflectance_percent": 61}, "interband_ε2": {"0.5 eV": 66, "0.75 eV": 45, "1 eV": 56, "1.25 eV": 46, "1.5 eV": 32, "2 eV": 24, "3 eV": 21, "5 eV": 4.3}, "plasmonic_quality_−ε1/ε2_at_633_nm": 0.27, "colour_CIELAB": {"L*": 83, "a*": 1, "b*": -2, "C*": 2}, "sunlight_absorbed_by_an_opaque_piece_percent": 31, "daylight_through_a_10_nm_film_percent": 16, "width_of_hyperbolic_range_eV": 0.0, "absorption_of_a_small_sphere_in_water_um2_per_um3": {"400 to 700 nm": 10, "700 to 1350 nm": 3.4}, "mean_interband_ε2_from_800_to_2500_nm": 47}, "ground_state": {"method": "r²SCAN", "program": "dft", "energy_above_hull_meV_per_atom": 48, "magnetic_order": "none"}, "notes_on_the_results": {"notes": ["The free electrons' plasma energy is 5.83 eV (6.7 along a, 4.4 along b and 6.1 along c). The plasmon is given for light polarised along a, where the crystal conducts best. With the transitions between bands, the lowest plasmon lies at 12.87 eV, where that polarisation's ε₁ rises through zero and ε₂, with the free electrons' part, is 0.92.", "For light polarised along a, the ε₂ of the transitions between bands is already over 1 at 0.3 eV, the lowest energy that is looked at, so no onset is given. A clear window, in which it stays under 1 just above the plasmon, is looked for only where the plasmon lies under 5 eV.", "At 633 nm, depending on the polarisation, it reflects 62% along a, 62% along b and 66% along c, a contrast of 4 points.", "The absorption of a small sphere of it in water has no strong, clear peak between 0.5 and 5 eV, but rises to 83 μm² per μm³ by 5 eV. The sphere's plasmon needs ε₁ near −3.5 and a small ε₂.", "From 0.73 eV to 1.12 eV, ε₁ is negative for one polarisation and positive for another. But to count as hyperbolic it has to be larger in size than ε₂ in both, and no such range is 0.05 eV wide. Within that stretch it comes nearest at 0.88 eV, where ε is −51 + 41i along a, 19 + 52i along b and −13 + 66i along c."]}, "run_times": {"this_property": ["r²SCAN single point with independent-particle optics (14 atoms, 294 k-points, 147-point k-mesh for the optics, 163 bands, k·p interpolation between the k-points): 2.4 min on 4 vCPUs (AMD EPYC)."]}}